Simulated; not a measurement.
{"formula": "Fe4Pt5Ag", "space_group": "P4/mmm", "property": "magnetic ground state among collinear orders", "method": {"name": "r²SCAN", "program": "dft", "known_error": "On metals of V to Ni other than oxides and halides in our tests, it told rightly whether a magnet has a net moment or is an antiferromagnet in 82 of 96, made strong magnets' net moments 14% too large on average, and gave moments to 13 of 22 that have no magnetic order. Its competing phases and elements may have used any of our builds. Put on one zero, their energies agreed within 0.13 meV per atom in nine of ten, but about one magnetic run in fifty ended in another state."}, "notes": ["The moments are spins alone, and a site's is that within a sphere whose radius is about 0.4 of its atom's shortest bond.", "A label such as Fe1 counts that element's sites, in the structure's order.", "The values with spin–orbit coupling rest on a further run, with no atom moved and the spins started along c. All the others leave it out.", "Moments that are too large can reverse the polarisation's sign, as they do in iron.", "r²SCAN puts the magnetic metals Cr, Fe and Co too low in energy beside many of their compounds, so one that has been made can seem unstable, most of all where that element is among its competing phases.", "In our tests r²SCAN made most magnetic metals' net moments too large, a few by over half. A weak moment can be several times too large, and even a large one may not be real."], "caution": "Some of these results are doubtful; see the notes after them.", "structure": {"cell": {"a": 2.754, "c": 18.959}, "sites": [["Fe", "2g", 0, 0, 0.0973], ["Fe", "2g", 0, 0, 0.2925], ["Pt", "1c", 0.5, 0.5, 0], ["Pt", "2h", 0.5, 0.5, 0.1947], ["Pt", "2h", 0.5, 0.5, 0.3861], ["Ag", "1b", 0, 0, 0.5]], "relaxed_in": "r²SCAN", "starting_structure": "a calculated one from the Alexandria database"}, "values": {"magnetic_order": "ferromagnetic", "kind_of_order_is_decided_in_this_method": false, "net_moment_μB_per_formula_unit": 14.61, "magnetisation_T": 1.18, "site_moments_μB": {"Fe1": 3.31, "Fe2": 3.33, "Pt1": 0.43, "Pt2": 0.42, "Pt3": 0.29}, "spin_polarisation_at_fermi_level_percent": -53, "with_spin_orbit": {"sizes_of_spin_moments_μB": {"Fe": 3.3, "Pt": {"from": 0.27, "to": 0.42}}, "net_spin_moment_μB_per_formula_unit": 14.48}, "without_it_on_the_same_k_points": {"sizes_of_spin_moments_μB": {"Fe": 3.31, "Pt": {"from": 0.28, "to": 0.43}}, "net_spin_moment_μB_per_formula_unit": 14.55}, "list_of_orders": [{"order": "parallel spins", "energy_meV_per_magnetic_atom": 0}, {"order": "spins opposed in none of the Fe1–Fe1 pairs at 2.75 Å, none at 3.69 Å, none of the Fe1–Fe2 pairs at 3.70 Å and all of the Fe2–Fe2 pairs at 7.87 Å", "energy_meV_per_magnetic_atom": 4.0}, {"order": "spins opposed in none of the Fe1–Fe1 pairs at 2.75 Å, none at 3.69 Å, half of the Fe1–Fe2 pairs at 3.70 Å and all of the Fe2–Fe2 pairs at 7.87 Å", "energy_meV_per_magnetic_atom": 13.4}, {"order": "spins opposed in all of the Fe1–Fe1 pairs at 2.75 Å, all at 3.69 Å, all of the Fe1–Fe2 pairs at 3.70 Å and none of the Fe2–Fe2 pairs at 7.87 Å", "energy_meV_per_magnetic_atom": 58}]}, "ground_state": {"method": "r²SCAN", "program": "dft", "energy_above_hull_meV_per_atom": 11}, "notes_on_the_results": {"notes": ["By their coarse meshes of k-points, the list's energies can be several meV off.", "The polarisation is averaged over about 0.1 eV, and is negative since it favours the minority spin.", "The magnetic order is undecided, since the lowest states are too close to rank with confidence. One of them has opposed spins and no net moment, and the values are for another.", "This is the lowest state found from 29 collinear starts. The list's distances and energies, per Fe, are from rougher runs with fewer k-points, on the structure relaxed from parallel spins. With the full k-points, and relaxed only where that promised a gain, the best other state lies 3.6 meV per Fe higher. The list leaves out further states, from +16.2 up."]}}